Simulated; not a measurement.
{"formula": "Na2TbWO4(PO4)", "space_group": "Ibca", "property": "elastic stiffness", "method": {"name": "r²SCAN, from the stresses under small strains with the atoms relaxed, at 0 K", "program": "our DFT code", "known_error": "In our tests of r²SCAN on semiconductors and insulators without moments, the bulk modulus was typically 6% from the measured one (167 crystals), and the shear modulus 4%, mostly too high (57)."}, "notes": ["The values leave out spin–orbit coupling.", "The remaining notes are on the crystal's structure and ground state.", "Tb is calculated as trivalent, with its 4f electrons held in the core, so their moment and levels are left out. Its PAW file is pslibrary's, regenerated with an added f projector that was set by agreement with VASP.", "Tb's filled 4f level can really lie above the anions' bands, and narrow the gap greatly.", "The gap in r²SCAN is usually too narrow, unless a real 4f level lies inside it.", "The ground state's values with spin–orbit coupling are our DFT code's without it, plus the changes that VASP finds in r²SCAN, since our DFT code can't add it with our PAW files that hold 4f electrons in the core."], "caution": "Some of these results are doubtful; see the notes after them.", "values": {"bulk_modulus_GPa": null, "shear_modulus_GPa": null, "young_modulus_GPa": null, "poisson_ratio": null, "elastically_stable": null, "elastic_constants_GPa": null, "density_g_per_cm3": 4.82}, "structure": {"cell": {"a": 6.922, "b": 12.136, "c": 17.951}, "sites": [["Na", "16f", 0.0074, 0.0491, 0.1545], ["Tb", "8d", 0.25, 0.3213, 0], ["W", "8e", 0, 0.25, 0.3207], ["P", "8d", 0.25, 0.0686, 0], ["O", "16f", 0.0386, 0.1297, 0.767], ["O", "16f", 0.0756, 0.1473, 0.0073], ["O", "16f", 0.2085, 0.2272, 0.3777], ["O", "16f", 0.2388, 0.0068, 0.5686]], "relaxed_in": "r²SCAN", "starting_structure": "a calculated one from the Materials Project"}, "ground_state": {"method": "r²SCAN", "program": "our DFT code", "energy_above_hull_meV_per_atom": 25, "magnetic_order_without_4f_moments": "none"}, "notes_on_the_results": {"notes": ["A strain of about 1% moves atoms by up to 0.32 Å, too far for the stresses to be taken as linear in it, so there are no reliable elastic constants. The crystal is very soft along that motion, or unstable. Atoms of the site Na move furthest, one of them roughly along b, under the strain ε₂ = +1%, ε₅ = −1.5% (x along a and y in the plane of a and b).", "A linear fit to the stresses all the same gives, in GPa, C₁₁ = 133, C₁₂ = 41.2, C₁₃ = 35.5, C₂₂ = 141, C₂₃ = 37.9, C₃₃ = 97.2, C₄₄ = 24.0, C₅₅ = 2.8, C₆₆ = 23.9 (atoms relaxed under strains of about 1%, x along a and y in the plane of a and b). Hill's mean of those gives a bulk modulus of 65.7 GPa and a shear modulus of 18.7 GPa. These numbers may be far off, and don't count as results."]}, "run_times": {"this_property": ["Our DFT code, r²SCAN relaxation in a fixed cell for the elastic constants, 6 runs (52 atoms, 45 k-points): from 83 s (6 steps) to 3.1 min (12 steps) on 16 vCPUs (Intel Xeon), summing to 13 min."]}}